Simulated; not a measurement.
{"material": "In(101) on LaScO₃(010) (orthorhombic perovskite structure)", "family": "metal films on oxides and halides", "design": {"metal": "In(101)", "substrate": "LaScO3(010)"}, "interface": "In(101) on LaScO₃(010) (orthorhombic perovskite structure)", "metal_structure": "body-centred tetragonal", "model": "A clean film on a clean face, at 0 K. It is strained to a common cell with at least six of its atoms to a layer, and never to a smaller one or a multiple of that, even where the two lattices match, so it usually meets the face at many different sites. The work of adhesion is the work to part them, or twice the metal's surface energy if that is less. The contact angle follows from it by the Young–Dupré equation.", "method": "r²SCAN+rVV10 with PAW at 450 eV, in the DFT code. The learned potential PET-MAD searched for the face's reconstruction and the film's placing, and DFT relaxed the lowest that it found, with the ceramic's lower half held and the film's outer layers rigid. There is no dipole correction. The ceramic's surface energy is that of the lowest reconstruction that PET-MAD found in short searches of the face's smallest cell and of larger ones, by r²SCAN+rVV10, with its own PAW datasets and a smooth cutoff centred on 540 eV. It was relaxed on the slab's top, and the underside's share was taken off, so that the value is for a slab with it on both faces. A longer search might lower it. Each material's crystal, the ceramic's surface energy, the metal's and an insulator's band edges were calculated once beforehand, and aren't among this design's timed runs. The crystals and edges are from the DFT code, and a surface energy whose method isn't given above is from the DFT code.", "check_against_measurements": {"summary": "The work of adhesion was compared with published wetting, mostly read at second hand (Harding 1970, Ogino 1973, Li 1992, Gladkikh 2015, and others). Nearly all is of liquid drops, whose works were divided by 0.78, the median ratio of the liquids' measured tensions to the calculated surface energies. On 46 pairs, changes were 0.73 J/m² off, against 0.84 for predicting none, but changes of substrate alone were no better than predicting none, and Fe, Co and Ni on silica came out about 1 J/m² too low. So the least change is supported only for a change of metal. A single contact angle, fitted to all pairs, does better, at 0.60. Pairs that reacted in the laboratory were left out, though some are allowed here, such as Ti on MgO. The angle was not scored, and the height and the barrier are unchecked. Three pairs that were found later, on Y₂O₃ and BaTiO₃, were missed by 0.4 to 0.6 J/m², and leave those figures nearly as they are. Only 16 of the listed crystals were compared, so the rest are unchecked, as are films of Sb, Bi and compounds.", "properties": {"work of adhesion": {"bar": "missed, with an error in a change of 0.73 J/m² where at most 0.45 was allowed, and 73% of signs right where 80% were needed", "least_change_taken_as_resolved": "0.8 J/m²"}}, "failed": {"a work of adhesion's change between two substrates": "an error in a change of 0.68 J/m², against a bar of 0.45 and 0.60 for predicting no change"}}, "warnings": ["This face is polar, so half of its outermost plane was moved to the slab's other side. A real one may be compensated otherwise."], "caution": "Some of these results are doubtful; see the notes after them.", "work_of_adhesion_J_per_m2": null, "work_to_part_J_per_m2": null, "work_to_part_before_sides_relax_J_per_m2": null, "work_to_part_by_PET_MAD_J_per_m2": null, "given_back_as_sides_relax_J_per_m2": null, "contact_angle_degrees": null, "metal_surface_energy_J_per_m2": 0.52, "ceramic_surface_energy_mean_of_both_faces_J_per_m2": 1.75, "first_layer_above_highest_ceramic_atom_angstrom": 1.87, "first_layer_to_nearest_ceramic_atom": {"In–Sc": {"least_angstrom": 3.09, "mean_angstrom": 3.31, "film_atoms": 10, "film_atoms_near_the_least": 7, "near_means_within_angstrom": 0.35}, "In–O": {"least_angstrom": 2.17, "mean_angstrom": 3.12, "film_atoms": 10, "film_atoms_near_the_least": 4, "near_means_within_angstrom": 0.35}, "In–La": {"least_angstrom": 3.54, "mean_angstrom": 4.21, "film_atoms": 10, "film_atoms_near_the_least": 3, "near_means_within_angstrom": 0.35}}, "in_the_top_angstrom_of_a_cell_of_the_bare_face": "1 Sc and 2 O, for the reconstruction under the film", "area_angstrom2": 98.2, "film_principal_strains": [0.0395, -0.006], "angle_as_laid_between_film_shortest_in_plane_bond_and_face_shortest_repeat_degrees": 59.5, "k_mesh": [5, 2, 1], "electron_barrier_with_HSE06_edges_eV": null, "ceramic_HSE06_gap_on_its_mesh_eV": 5.86, "barrier_range_over_the_middle_atoms_eV": null, "barrier_definition": "The bulk's HSE06 conduction edge, lined up on the electrostatic potential at the slab's middle atoms, less the slab's r²SCAN+rVV10 Fermi level. The range is the span of those atoms' line-ups. That span is between single sites of a thin, relaxed slab, and isn't the mean's error. In 173 test designs the innermost atoms alone moved the mean by at most about 0.25 eV.", "bulk_HSE06_and_r2SCAN_edges_seconds_on_16_CPUs": 309, "crystals": ["LaScO₃ is indexed in Pnma, with a = 5.776 Å, b = 8.071 Å, c = 5.665 Å, as DFT relaxed it. It started from the Crystallography Open Database's entry 1532823, which PET-MAD relaxed first."], "structure_relaxed_by_PET_MAD": {"cell_angstrom": [[0.0, 5.776, 0.0], [-16.994, 0.0, 0.0], [0.0, 0.0, 37.219]], "elements": ["Sc", "Sc", "Sc", "O", "O", "O", "O", "O", "O", "La", "La", "La", "La", "La", "La", "O", "O", "O", "O", "O", "O", "O", "O", "O", "O", "O", "O", "Sc", "Sc", "Sc", "Sc", "Sc", "Sc", "O", "O", "O", "O", "O", "O", "La", "La", "La", "La", "La", "La", "O", "O", "O", "O", "O", "O", "O", "O", "O", "O", "O", "O", "Sc", "Sc", "Sc", "Sc", "Sc", "Sc", "O", "O", "O", "O", "O", "O", "La", "La", "La", "La", "La", "La", "O", "O", "O", "O", "O", "O", "O", "O", "O", "O", "O", "O", "Sc", "Sc", "Sc", "Sc", "Sc", "Sc", "O", "O", "O", "O", "O", "O", "La", "La", "La", "La", "La", "La", "O", "O", "O", "O", "O", "O", "O", "O", "O", "O", "O", "O", "Sc", "Sc", "Sc", "In", "In", "In", "In", "In", "In", "In", "In", "In", "In", "In", "In", "In", "In", "In", "In", "In", "In", "In", "In", "In", "In", "In", "In", "In", "In", "In", "In", "In", "In", "In", "In", "In", "In", "In", "In", "In", "In", "In", "In"], "positions_angstrom": [[-8.589, 2.979, 5.5], [-2.924, 2.979, 5.5], [-14.254, 2.979, 5.5], [-9.936, 1.767, 5.837], [-4.271, 1.767, 5.837], [-15.6, 1.767, 5.837], [-9.547, 4.508, 5.894], [-3.883, 4.508, 5.894], [-15.212, 4.508, 5.894], [-8.633, 0.258, 7.429], [-2.969, 0.258, 7.429], [-14.298, 0.258, 7.429], [-11.15, 3.242, 7.424], [-5.485, 3.242, 7.424], [-16.814, 3.242, 7.424], [-7.783, 2.675, 7.278], [-2.118, 2.675, 7.278], [-13.447, 2.675, 7.278], [-6.37, 5.476, 7.501], [-0.705, 5.476, 7.501], [-12.034, 5.476, 7.501], [-9.67, 4.567, 9.017], [-4.006, 4.567, 9.017], [-15.335, 4.567, 9.017], [-10.138, 1.709, 8.992], [-4.473, 1.709, 8.992], [-15.802, 1.709, 8.992], [-8.462, 2.889, 9.463], [-2.798, 2.889, 9.463], [-14.127, 2.889, 9.463], [-11.384, 0.015, 9.402], [-5.719, 0.015, 9.402], [-0.055, 0.015, 9.402], [-7.339, 1.208, 9.883], [-1.674, 1.208, 9.883], [-13.004, 1.208, 9.883], [-6.839, 4.072, 9.923], [-1.174, 4.072, 9.923], [-12.503, 4.072, 9.923], [-8.449, 5.53, 11.47], [-2.785, 5.53, 11.47], [-14.114, 5.53, 11.47], [-5.719, 2.636, 11.471], [-0.055, 2.636, 11.471], [-11.384, 2.636, 11.471], [-9.04, 3.058, 11.447], [-3.376, 3.058, 11.447], [-14.705, 3.058, 11.447], [-10.779, 0.185, 11.461], [-5.114, 0.185, 11.461], [-16.444, 0.185, 11.461], [-6.822, 4.068, 13.063], [-1.158, 4.068, 13.063], [-12.487, 4.068, 13.063], [-7.339, 1.18, 13.063], [-1.675, 1.18, 13.063], [-13.004, 1.18, 13.063], [-11.329, 0.0, 13.481], [-5.665, 0.0, 13.481], [0.0, 0.0, 13.481], [-8.497, 2.888, 13.481], [-2.832, 2.888, 13.481], [-14.161, 2.888, 13.481], [-10.167, 1.692, 13.928], [-4.499, 1.692, 13.925], [-15.827, 1.692, 13.926], [-9.664, 4.581, 13.912], [-3.996, 4.582, 13.908], [-15.327, 4.582, 13.907], [-8.561, 0.246, 15.496], [-2.892, 0.246, 15.49], [-14.238, 0.254, 15.49], [-11.278, 3.13, 15.488], [-5.608, 3.13, 15.486], [-16.931, 3.134, 15.499], [-7.949, 2.68, 15.51], [-2.267, 2.678, 15.509], [-13.6, 2.684, 15.518], [-6.222, 5.58, 15.515], [-0.553, 5.581, 15.528], [-11.887, 5.583, 15.53], [-9.675, 4.604, 17.077], [-4.008, 4.588, 17.047], [-15.331, 4.6, 17.057], [-10.201, 1.698, 17.132], [-4.52, 1.694, 17.114], [-15.834, 1.68, 17.096], [-8.525, 2.875, 17.55], [-2.843, 2.88, 17.549], [-14.211, 2.879, 17.574], [-11.333, 5.775, 17.506], [-5.651, 5.767, 17.5], [-16.977, 5.778, 17.519], [-7.326, 1.174, 17.974], [-1.641, 1.186, 18.006], [-12.976, 1.194, 18.029], [-6.831, 4.088, 17.947], [-1.152, 4.097, 17.987], [-12.507, 4.109, 18.0], [-8.371, 5.433, 19.553], [-2.707, 5.437, 19.577], [-14.036, 5.433, 19.582], [-5.696, 2.64, 19.462], [-0.121, 2.637, 19.581], [-11.387, 2.647, 19.498], [-9.166, 3.186, 19.474], [-3.475, 3.177, 19.465], [-14.865, 3.209, 19.48], [-10.68, 0.183, 19.743], [-5.025, 0.166, 19.669], [-16.323, 0.214, 19.725], [-6.792, 4.138, 21.034], [-1.083, 4.14, 21.142], [-12.449, 4.146, 21.13], [-7.081, 1.249, 21.095], [-1.509, 1.141, 21.163], [-12.776, 1.234, 21.169], [-11.419, 5.71, 21.568], [-5.76, 5.688, 21.53], [-0.084, 5.731, 21.564], [-18.763, 3.498, 23.218], [-20.063, 6.414, 23.024], [-21.8, 3.151, 23.916], [-23.248, 5.914, 24.62], [-24.563, 2.744, 22.606], [-26.099, 5.352, 23.633], [-27.362, 2.4, 23.847], [-30.083, 8.529, 22.725], [-31.967, 5.112, 23.971], [-15.913, 8.004, 23.555], [-18.254, 6.74, 25.487], [-20.027, 4.151, 26.377], [-21.29, 7.084, 26.52], [-23.861, 3.634, 26.446], [-25.553, 6.858, 26.386], [-27.108, 4.08, 26.356], [-28.859, 6.964, 26.285], [-30.315, 4.15, 26.33], [-32.087, 7.058, 26.43], [-16.908, 3.957, 26.26], [-16.25, 8.214, 29.02], [-17.949, 5.326, 29.02], [-19.649, 8.214, 29.02], [-21.348, 5.326, 29.02], [-23.048, 8.214, 29.02], [-24.747, 5.326, 29.02], [-26.446, 8.214, 29.02], [-28.146, 5.326, 29.02], [-29.845, 8.214, 29.02], [-31.544, 5.326, 29.02], [-18.114, 3.308, 31.719], [-19.814, 6.195, 31.719], [-21.513, 3.308, 31.719], [-23.213, 6.195, 31.719], [-24.912, 3.308, 31.719], [-26.611, 6.195, 31.719], [-28.311, 3.308, 31.719], [-30.01, 6.195, 31.719], [-31.71, 3.308, 31.719], [-16.415, 6.195, 31.719]]}, "structure_relaxed_by_DFT": {"cell_angstrom": [[0.0, 5.776, 0.0], [-16.994, 0.0, 0.0], [0.0, 0.0, 37.219]], "elements": ["Sc", "Sc", "Sc", "O", "O", "O", "O", "O", "O", "La", "La", "La", "La", "La", "La", "O", "O", "O", "O", "O", "O", "O", "O", "O", "O", "O", "O", "Sc", "Sc", "Sc", "Sc", "Sc", "Sc", "O", "O", "O", "O", "O", "O", "La", "La", "La", "La", "La", "La", "O", "O", "O", "O", "O", "O", "O", "O", "O", "O", "O", "O", "Sc", "Sc", "Sc", "Sc", "Sc", "Sc", "O", "O", "O", "O", "O", "O", "La", "La", "La", "La", "La", "La", "O", "O", "O", "O", "O", "O", "O", "O", "O", "O", "O", "O", "Sc", "Sc", "Sc", "Sc", "Sc", "Sc", "O", "O", "O", "O", "O", "O", "La", "La", "La", "La", "La", "La", "O", "O", "O", "O", "O", "O", "O", "O", "O", "O", "O", "O", "Sc", "Sc", "Sc", "In", "In", "In", "In", "In", "In", "In", "In", "In", "In", "In", "In", "In", "In", "In", "In", "In", "In", "In", "In", "In", "In", "In", "In", "In", "In", "In", "In", "In", "In", "In", "In", "In", "In", "In", "In", "In", "In", "In", "In"], "positions_angstrom": [[-8.589, 2.979, 5.5], [-2.924, 2.979, 5.5], [-14.254, 2.979, 5.5], [-9.936, 1.767, 5.837], [-4.271, 1.767, 5.837], [-15.6, 1.767, 5.837], [-9.547, 4.508, 5.894], [-3.883, 4.508, 5.894], [-15.212, 4.508, 5.894], [-8.633, 0.258, 7.429], [-2.969, 0.258, 7.429], [-14.298, 0.258, 7.429], [-11.15, 3.242, 7.424], [-5.485, 3.242, 7.424], [-16.814, 3.242, 7.424], [-7.783, 2.675, 7.278], [-2.118, 2.675, 7.278], [-13.447, 2.675, 7.278], [-6.37, 5.476, 7.501], [-0.705, 5.476, 7.501], [-12.034, 5.476, 7.501], [-9.67, 4.567, 9.017], [-4.006, 4.567, 9.017], [-15.335, 4.567, 9.017], [-10.138, 1.709, 8.992], [-4.473, 1.709, 8.992], [-15.802, 1.709, 8.992], [-8.462, 2.889, 9.463], [-2.798, 2.889, 9.463], [-14.127, 2.889, 9.463], [-11.384, 0.015, 9.402], [-5.719, 0.015, 9.402], [-0.055, 0.015, 9.402], [-7.339, 1.208, 9.883], [-1.674, 1.208, 9.883], [-13.004, 1.208, 9.883], [-6.839, 4.072, 9.923], [-1.174, 4.072, 9.923], [-12.503, 4.072, 9.923], [-8.449, 5.53, 11.47], [-2.785, 5.53, 11.47], [-14.114, 5.53, 11.47], [-5.719, 2.636, 11.471], [-0.055, 2.636, 11.471], [-11.384, 2.636, 11.471], [-9.04, 3.058, 11.447], [-3.376, 3.058, 11.447], [-14.705, 3.058, 11.447], [-10.779, 0.185, 11.461], [-5.114, 0.185, 11.461], [-16.444, 0.185, 11.461], [-6.822, 4.068, 13.063], [-1.158, 4.068, 13.063], [-12.487, 4.068, 13.063], [-7.339, 1.18, 13.063], [-1.675, 1.18, 13.063], [-13.004, 1.18, 13.063], [-11.329, 0.0, 13.481], [-5.665, 0.0, 13.481], [0.0, 0.0, 13.481], [-8.497, 2.888, 13.481], [-2.832, 2.888, 13.481], [-14.161, 2.888, 13.481], [-10.173, 1.709, 13.909], [-4.503, 1.707, 13.905], [-15.832, 1.708, 13.904], [-9.658, 4.595, 13.896], [-3.993, 4.593, 13.889], [-15.32, 4.595, 13.891], [-8.548, 0.249, 15.494], [-2.877, 0.246, 15.478], [-14.22, 0.257, 15.489], [-11.283, 3.134, 15.493], [-5.619, 3.134, 15.482], [-16.931, 3.14, 15.494], [-7.965, 2.71, 15.504], [-2.272, 2.706, 15.492], [-13.61, 2.714, 15.51], [-6.21, 5.606, 15.506], [-0.53, 5.609, 15.519], [-11.863, 5.611, 15.527], [-9.652, 4.617, 17.099], [-3.992, 4.595, 17.045], [-15.308, 4.614, 17.072], [-10.197, 1.708, 17.147], [-4.512, 1.697, 17.108], [-15.83, 1.691, 17.101], [-8.522, 2.871, 17.556], [-2.841, 2.871, 17.528], [-14.205, 2.876, 17.574], [-11.315, 5.772, 17.511], [-5.637, 5.763, 17.496], [-16.962, 5.78, 17.512], [-7.322, 1.16, 17.928], [-1.64, 1.171, 17.947], [-12.974, 1.178, 17.979], [-6.825, 4.074, 17.907], [-1.148, 4.084, 17.93], [-12.491, 4.087, 17.954], [-8.364, 5.452, 19.514], [-2.707, 5.438, 19.507], [-14.041, 5.451, 19.534], [-5.682, 2.64, 19.439], [-0.125, 2.646, 19.556], [-11.382, 2.644, 19.488], [-9.152, 3.153, 19.486], [-3.466, 3.151, 19.439], [-14.859, 3.183, 19.481], [-10.683, 0.161, 19.73], [-5.03, 0.126, 19.618], [-16.329, 0.193, 19.691], [-6.82, 4.146, 20.998], [-1.157, 4.181, 21.082], [-12.505, 4.156, 21.085], [-7.07, 1.245, 21.034], [-1.474, 1.184, 21.07], [-12.803, 1.224, 21.101], [-11.448, 5.699, 21.556], [-5.743, 5.68, 21.504], [-0.082, 5.723, 21.532], [-18.96, 3.768, 23.196], [-19.999, 6.736, 22.785], [-21.976, 3.248, 23.844], [-23.263, 6.041, 24.53], [-24.713, 2.741, 22.461], [-26.123, 5.384, 23.663], [-27.498, 2.47, 23.666], [-30.288, 8.524, 22.604], [-32.103, 5.212, 24.024], [-16.113, 8.138, 23.472], [-18.171, 6.628, 25.286], [-20.021, 4.157, 26.274], [-21.148, 7.049, 26.342], [-23.824, 3.622, 26.313], [-25.486, 6.792, 26.339], [-27.053, 3.937, 26.278], [-28.734, 6.83, 26.163], [-30.236, 4.064, 26.192], [-31.891, 7.136, 26.342], [-16.928, 3.869, 26.222], [-16.292, 8.188, 28.918], [-17.991, 5.3, 28.918], [-19.69, 8.188, 28.918], [-21.39, 5.3, 28.918], [-23.089, 8.188, 28.918], [-24.789, 5.3, 28.918], [-26.488, 8.188, 28.918], [-28.187, 5.3, 28.918], [-29.887, 8.188, 28.918], [-31.586, 5.3, 28.918], [-18.156, 3.281, 31.617], [-19.856, 6.169, 31.617], [-21.555, 3.281, 31.617], [-23.254, 6.169, 31.617], [-24.954, 3.281, 31.617], [-26.653, 6.169, 31.617], [-28.352, 3.281, 31.617], [-30.052, 6.169, 31.617], [-31.751, 3.281, 31.617], [-16.457, 6.169, 31.617]]}, "notes_on_the_results": {"warnings": ["The first layer's atoms have moved sideways against one another by 1.2 Å in rms, so that layer has turned or rearranged under the rest of the film, and the results are for that structure.", "The film wasn't laid on the reconstruction whose surface energy is given, but on a costlier one. On the lower one its height, its structure and any barrier could differ a good deal."], "why_null": "Values of work_of_adhesion_J_per_m2, work_to_part_J_per_m2, work_to_part_before_sides_relax_J_per_m2, work_to_part_by_PET_MAD_J_per_m2, given_back_as_sides_relax_J_per_m2, contact_angle_degrees, electron_barrier_with_HSE06_edges_eV and barrier_range_over_the_middle_atoms_eV that aren't known to be sound are left out."}, "run_times": ["search of a film's placings with PET-MAD (160 atoms): 177 s on 16 vCPUs (AMD EPYC).", "r²SCAN+rVV10 relaxation of a slab, 5 runs (40 to 160 atoms): 45 to 2,804 s each on 16 vCPUs (AMD EPYC, Intel Xeon).", "r²SCAN+rVV10 levels of a slab (160 atoms): 219 s on 16 vCPUs (AMD EPYC)."]}